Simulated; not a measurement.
{"formula": "VAgAu6", "space_group": "P4/mmm", "property": "magnetic ground state among collinear orders", "method": {"name": "r²SCAN", "program": "dft", "known_error": "On metals of V to Ni other than oxides and halides in our tests, it told rightly whether a magnet has a net moment or is an antiferromagnet in 82 of 96, made strong magnets' net moments 14% too large on average, and gave moments to 13 of 22 that have no magnetic order. Its competing phases and elements may have used any of our builds. Put on one zero, their energies agreed within 0.13 meV per atom in nine of ten, but about one magnetic run in fifty ended in another state."}, "notes": ["The moments are spins alone, and a site's is that within a sphere whose radius is about 0.4 of its atom's shortest bond.", "The values with spin–orbit coupling rest on a further run, with no atom moved and the spins started along c. All the others leave it out.", "Plain r²SCAN's moments in the antiferromagnetic metals that we tested were about right where the measured ones are large, but 1 to 2 μB too high where those are about 2 μB or less. Plain r²SCAN also gives moments, small or large, to many metals that have no magnetic order."], "caution": "Some of these results are doubtful; see the notes after them.", "values": {"magnetic_order": "antiferromagnetic", "kind_of_order_is_decided_in_this_method": true, "net_moment_μB_per_formula_unit": 0.0, "site_moments_μB": {"V": [2.64, -2.64]}, "with_spin_orbit": {"sizes_of_spin_moments_μB": {"V": 2.61}}, "without_it_on_the_same_k_points": {"sizes_of_spin_moments_μB": {"V": 2.65}}, "list_of_orders": [{"order": "the ground state's order (spins opposed in all of the V–V pairs at 4.10 Å and all at 8.22 Å)", "energy_meV_per_magnetic_atom": -74}, {"order": "spins opposed in all of the V–V pairs at 4.10 Å and none at 8.22 Å", "energy_meV_per_magnetic_atom": -41}, {"order": "parallel spins", "energy_meV_per_magnetic_atom": 0}, {"order": "spins opposed in half of the V–V pairs at 4.10 Å and all at 8.22 Å", "energy_meV_per_magnetic_atom": 21}]}, "structure": {"cell": {"a": 4.099, "c": 8.218}, "sites": [["V", "1a", 0, 0, 0], ["Ag", "1b", 0, 0, 0.5], ["Au", "1c", 0.5, 0.5, 0], ["Au", "1d", 0.5, 0.5, 0.5], ["Au", "4i", 0, 0.5, 0.2446]], "relaxed_in": "r²SCAN", "starting_structure": "a calculated one from the Alexandria database"}, "ground_state": {"method": "r²SCAN", "program": "dft", "energy_above_hull_meV_per_atom": 54}, "notes_on_the_results": {"notes": ["By their coarse meshes of k-points, the list's energies can be several meV off.", "Spins are opposed in all of the V–V pairs at 4.10 Å and in none at 5.80 Å. The spins form alternating (111) layers, 2.7 Å apart.", "This is the lowest state found from seven collinear starts. The list's distances and energies, per V, are from rougher runs with fewer k-points, on the structure relaxed from parallel spins. With the full k-points, and relaxed only where that promised a gain, this state lies 64 meV per V below parallel spins. Relaxing this order promised next to no gain, so its structure is the one to which the parallel start relaxed. The list leaves out further states, from +48 up."]}}